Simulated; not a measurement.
{"material": "amorphous Hf₄₂Nb₃₅La₁₈Si₅ oxide", "nominal_atomic_percent": {"Hf": 13.61, "La": 5.83, "Nb": 11.35, "O": 67.59, "Si": 1.62}, "how_its_cells_were_made": "The learned potential PET-MAD-S 1.6 cooled 6 melts of about 101 atoms (starting temperature 4300 to 4500 K) at 94 to 99 K/ps, with its pressure corrected to DFT's, to 45% of their starting temperature, and then to 300 K in a few ps. VASP, in r²SCAN+rVV10 without spin, then relaxed each glass's atoms and volume at 0 K. Springs kept the hot anions from pairing. So fast a quench leaves more disorder than a real glass has, and the composition may really crystallise or unmix.", "cell": "Number 6 of 6. One cell's values scatter about the glass's.", "atoms_in_the_cell": {"Hf": 13, "La": 6, "Nb": 12, "O": 69, "Si": 2}, "structure": {"method": "A learned potential's quench, last relaxed in r²SCAN+rVV10 by our DFT code.", "cubic_cell_side_angstrom": 11.081, "positions_angstrom": {"Hf": [[10.64, 7.07, 1.49], [2.45, 5.37, 3.5], [5.61, 5.31, 9.31], [3.42, 10.08, 9.58], [0.67, 7.52, 6.23], [0.24, 7.61, 9.42], [5.7, 0.94, 5.18], [5.78, 9.15, 6.61], [2.18, 9.53, 1.45], [8.8, 1.26, 9.5], [3.34, 7.26, 8.04], [9.99, 10.06, 0.42], [8.08, 7.53, 9.08]], "La": [[1.5, 1.82, 9.95], [7.31, 8.83, 3.22], [11.0, 2.58, 6.59], [9.2, 10.07, 6.62], [2.23, 1.44, 3.2], [7.57, 4.43, 1.04]], "Nb": [[4.45, 7.13, 0.85], [9.88, 1.77, 2.76], [10.01, 5.08, 3.87], [3.68, 3.94, 0.85], [0.09, 9.83, 3.8], [6.91, 3.93, 4.37], [3.55, 8.05, 4.37], [9.39, 4.46, 8.98], [5.39, 0.67, 2.0], [5.5, 1.57, 9.91], [3.46, 3.68, 6.75], [2.36, 10.61, 6.25]], "O": [[6.01, 3.98, 2.78], [10.58, 8.41, 7.6], [9.68, 1.0, 7.72], [5.43, 10.58, 10.17], [0.59, 10.76, 2.09], [3.74, 10.88, 1.97], [3.8, 1.09, 9.27], [10.5, 0.61, 10.36], [4.67, 7.22, 6.34], [8.09, 10.61, 10.51], [5.95, 7.24, 1.81], [6.32, 10.0, 1.35], [2.56, 4.19, 5.2], [2.26, 9.94, 4.03], [6.97, 7.57, 5.48], [0.24, 2.33, 1.82], [1.86, 6.95, 4.64], [6.89, 1.24, 8.75], [6.48, 1.57, 0.56], [7.61, 5.57, 9.95], [4.53, 8.98, 8.21], [0.5, 5.62, 2.76], [0.56, 8.67, 0.28], [9.21, 8.59, 1.6], [0.47, 9.73, 5.72], [4.17, 6.33, 3.93], [9.13, 5.88, 2.21], [4.33, 6.76, 9.85], [8.62, 3.25, 2.89], [3.13, 5.86, 1.5], [1.99, 10.86, 8.02], [4.05, 5.17, 7.84], [9.7, 6.3, 8.57], [1.81, 1.17, 5.55], [6.58, 0.2, 3.42], [6.96, 10.62, 5.92], [6.79, 8.26, 10.46], [8.87, 3.84, 7.4], [6.62, 6.29, 7.76], [10.73, 3.44, 4.4], [2.5, 3.9, 10.62], [9.14, 0.42, 1.77], [5.26, 5.08, 0.33], [2.13, 8.43, 9.19], [1.42, 6.49, 7.74], [2.61, 8.55, 6.35], [3.72, 8.79, 0.15], [2.75, 3.6, 2.51], [7.48, 8.9, 7.79], [10.54, 0.72, 4.25], [10.95, 3.45, 8.93], [9.46, 9.24, 4.32], [2.13, 10.85, 10.94], [10.95, 6.19, 10.83], [8.64, 3.11, 10.3], [4.71, 2.42, 6.34], [5.81, 4.92, 5.62], [3.38, 8.15, 2.43], [4.16, 2.11, 0.81], [5.1, 9.09, 4.53], [0.61, 8.32, 2.79], [8.21, 5.23, 4.6], [9.57, 8.61, 9.94], [4.59, 1.61, 3.58], [5.37, 3.38, 9.45], [4.29, 10.8, 6.22], [7.2, 2.3, 5.17], [2.11, 2.88, 7.68], [10.53, 6.19, 5.27]], "Si": [[6.12, 6.4, 6.2], [6.69, 9.81, 10.86]]}}, "density": {"method": "The volume that VASP's r²SCAN+rVV10 gave after the learned potential's quench.", "known_error": "It was 4% from the measured density (root mean square) in 45 oxide glasses and dense films.", "g_per_cm3": 6.63}, "thermal_conductivity": {"method": "Calculated by the harmonic theory of Allen and Feldman, in r²SCAN+rVV10 without spin, by our plane-wave PAW DFT code. That relaxed the cell's atoms again at its volume, to 0.003 eV/Å, and found its force constants by perturbation theory, at 500 eV and Γ. They were interpolated to 4×4×4 wavevectors, with the long-ranged forces of the Born charges. A mode's diffusivity sums its couplings to the others by the heat flux, and we gave that sum's delta function a Gaussian's standard deviation of 1.1 meV, which is four spacings of the lower half of the modes. The modes have Bose–Einstein statistics, and the structure is frozen at every temperature. Anharmonicity, the long free paths of sound waves, any electrons' heat and a film's interfaces are left out.", "known_error": "It usually reads low, and it failed its check on films. For about 55 bulk oxide glasses at room temperature, it gave a median 0.8 of the measured value, and 0.65 to 1.1 for eight in ten. About a quarter of those were measured as diffusivities, which we multiplied by our own heat capacities. For 19 oxide and nitride films the median was 0.8 too, but that range was 0.5 to 1.6, and it predicted the changes between one laboratory's films no better than assuming none. In–Zn and In–Ga–Zn oxides read 0.45 to 0.75, and no oxide of Hf or Zr could be checked. Other temperatures are nearly unchecked, and the cold values can be much lower still, as Si₃N₄'s was at 100 K.", "at_300_k_w_per_m_k": 0.767, "along_x_y_and_z_at_300_k_w_per_m_k": [0.686, 0.845, 0.77], "by_temperature_w_per_m_k": {"100 K": 0.393, "150 K": 0.53, "200 K": 0.633, "250 K": 0.71, "300 K": 0.767, "400 K": 0.841, "500 K": 0.883, "600 K": 0.909}}, "dielectric_response": {"method": "Perturbation theory in r²SCAN+rVV10 by our DFT code, on a shifted 2×2×2 mesh, with the ions' part from the harmonic modes at Γ. One soft mode can dominate that part in a cell.", "known_error": "These weren't themselves checked against measurements. In 356 oxide cells both constants were a median 2% above those of a method in VASP, whose static constant erred by about 25% against measured oxides. That one was 1.6 to 1.8 times too high for five of nine films with much La or Zr, and only 0.4 to 0.6 of the four highest measured constants, those of Nb₂O₅, SrTa₂O₆, LaLuO₃ and a bismuth borate.", "electronic_dielectric_constant": 4.28, "static_dielectric_constant": 19.6, "mean_born_charges_e": {"Hf": 5.09, "La": 4.49, "Nb": 5.23, "O": -2.36, "Si": 3.62}}, "run_times": ["r²SCAN+rVV10 relaxation, perturbation theory with a field and Allen–Feldman sums in our DFT code (102 atoms): 784 s on 16 vCPUs (AMD EPYC)."]}